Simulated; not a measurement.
{"material": "amorphous As₄₅Te₃₂Se₂₃", "family": "infrared chalcogenide glasses", "design": {"base": "As", "second": "Se", "second_percent": 23, "third": "Te", "third_percent": 32, "fourth": null, "fourth_percent": 0}, "nominal_atomic_percent": {"As": 45.0, "Se": 23.0, "Te": 32.0}, "method": "A learned potential (a NEP) cooled 6 melts of about 100 atoms (starting temperature 1200 K) at 0.7 K/ps, under 0.3 GPa, and another, PET-MAD, annealed them. r²SCAN+rVV10 then relaxed each glass's atoms and volume at 0 K. The melts were cooled under a load, which was chosen to bring six trial glasses near their measured densities. So fast a quench leaves more disorder than a real glass has, and the composition may really crystallise or unmix. VASP then calculated the cells in r²SCAN+rVV10 at one k-point, without spin. A cell counts as relaxed if no force is over 0.15 eV/Å. A learned potential proposes how the ions follow a strain or a field, and directions in which it slides are pinned. That can leave one cell's modulus a fifth too high. The moduli are Voigt's averages, an upper bound. Neighbours are counted within 0.4 Å of the sum of their covalent radii but not across four-membered rings, and their means are over the atoms. The mean bond length averages each kind of bond's median. The formation energy is from the elements' crystals and molecules, whose runs had their own cutoff and k-meshes, with no correction. The electrons' responses are plain r²SCAN's. The spectrum is of independent electrons on a finer mesh, with the empty bands raised by HSE06's shift. Tauc's line is fitted where α is 100,000 to 400,000 per cm. The index is at 1550 nm, from that spectrum alone. The index leaves out the defects' absorption, below the Tauc gap or under 0.25 eV in r²SCAN. A nearly gapless cell's index can be a fifth from the others'.", "check_against_measurements": {"summary": "Against measurements on chalcogenide films and glasses, this method's mean error, and its root-mean-square error in a change, were: density 3% low and 4% (32 cases, and 1 with no value); Young's modulus 14% low and 20% (32 cases); index 7% high and 11% (18 cases); dielectric constant κ 4% high and 24% (8 cases, and 2 with no value); Tauc gap 22% low and 29% (27 cases). Over amorphous materials of all sorts, they were 1% high and 2% for 50 bond lengths, and 1% high and 13% for 53 coordination numbers. Between like materials the Tauc gap did no better than predicting no change. There were too few cases to judge dielectric constant κ. No formation energy or thermal conductivity was compared.", "properties": {"density": {"bar": "met", "least_change_taken_as_resolved": "10%"}, "Young's modulus": {"bar": "missed, with an error in a change of 20%, against a bar of 13% and 44% for predicting no change", "least_change_taken_as_resolved": "22%"}, "refractive index": {"bar": "missed, with an error in a change of 11%, against a bar of 3.5% and 22% for predicting no change", "least_change_taken_as_resolved": "13%"}, "mean bond length": {"bar": "missed, with an error in a change of 2.7% among films, against a bar of 2% and 22% for predicting no change", "least_change_taken_as_resolved": "4%"}, "mean coordination number": {"bar": "missed, with an error in a change of 13% (15% among films), against a bar of 10% and 69% for predicting no change", "least_change_taken_as_resolved": "17%"}}, "failed": {"Tauc gap, between like materials": "an error in a change of 29%, against a bar of 9% and 24% for predicting no change"}}, "remarks": ["Tauc's line is fitted to the cells' mean r²SCAN spectrum of independent electrons, raised by that much, where α is 100,000 to 400,000 cm⁻¹."], "density_g_per_cm3": {"mean": 4.996, "standard_error": 0.029, "cells": 6}, "youngs_modulus_gpa": {"mean": 18.117, "standard_error": 1.028, "cells": 5}, "refractive_index": {"mean": 3.672, "standard_error": 0.046, "cells": 4}, "static_dielectric_constant": {"mean": 17.041, "standard_error": 0.775, "cells": 3}, "tauc_gap_ev": {"mean": 0.945, "standard_error": 0.032, "cells": 4}, "mean_coordination": {"mean": 2.47, "standard_error": 0.005, "cells": 6}, "mean_bond_length_angstrom": {"mean": 2.554, "standard_error": 0.003, "cells": 6}, "formation_energy_ev_per_atom": {"mean": 0.061, "standard_error": 0.003, "cells": 6}, "reuss_lower_bound_on_youngs_modulus_gpa": 16.582, "neighbours": {"As": {"As": {"number": 1.119, "median_distance_angstrom": 2.505}, "Se": {"number": 0.948, "median_distance_angstrom": 2.424}, "Te": {"number": 0.941, "median_distance_angstrom": 2.65}}, "Se": {"As": {"number": 1.855, "median_distance_angstrom": 2.424}, "Te": {"number": 0.123, "median_distance_angstrom": 2.589}}, "Te": {"As": {"number": 1.323, "median_distance_angstrom": 2.65}, "Se": {"number": 0.089, "median_distance_angstrom": 2.589}, "Te": {"number": 0.656, "median_distance_angstrom": 2.805}}}, "spectrum": {"note": "Near and below the gap it includes the defect states that so fast a quench leaves.", "photon_energy_ev": [0.4, 0.9, 1.4, 1.9, 2.4, 2.9, 3.4, 3.9], "epsilon_2": [0.0, 0.861, 3.804, 8.513, 12.071, 13.578, 13.396, 12.564]}, "notes_on_the_results": {"remarks": ["Cell 4 gave no response to a field. Its gap in r²SCAN is under 0.25 eV, which is too narrow for a finite field.", "Cell 4 gave no elastic constants. The learned potential, which proposes the ions' moves, kept sliding into other minima.", "HSE06's highest filled and lowest empty levels at Γ, which may be a defect's, lie 1.23, 1.19, 0.95, 0.35 eV apart in the cells. It puts the six levels on each side of the gap 0.38 eV further apart, on average, than r²SCAN does.", "The cells' own indices are 3.578, 3.775, 3.615, 3.718, and those cells' mean density is 5.035 g/cm³."]}, "run_times": ["melt and quench on a learned NEP in LAMMPS, and an anneal on PET-MAD-S 1.6, 6 runs (98 to 102 atoms): 1,203 to 1,351 s each on 4 vCPUs (AMD EPYC).", "r²SCAN+rVV10 relaxation in VASP, 6 runs (98 to 102 atoms): 671 to 2,013 s each on 16 vCPUs (AMD EPYC).", "r²SCAN response to a field in VASP, 3 runs (98 to 102 atoms): 2,741 to 3,419 s each on 16 vCPUs (AMD EPYC).", "r²SCAN+rVV10 force constants in VASP, 3 runs (98 to 102 atoms): 810 to 1,864 s each on 16 vCPUs (AMD EPYC).", "r²SCAN+rVV10 elastic constants in VASP, 5 runs (98 to 102 atoms): 997 to 1,926 s each on 16 vCPUs (AMD EPYC).", "HSE06 levels in VASP, 4 runs (98 to 102 atoms): 201 to 354 s each on 16 vCPUs (AMD EPYC).", "r²SCAN optical spectrum in VASP, 4 runs (98 to 102 atoms): 667 to 798 s each on 16 vCPUs (AMD EPYC).", "r²SCAN response to a field in VASP, with no result: 131 s on 16 vCPUs (AMD EPYC).", "r²SCAN+rVV10 elastic constants in VASP, with no result: 325 s on 16 vCPUs (AMD EPYC)."]}